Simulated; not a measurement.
{"step": "Si2H6* → SiH3SiH2* + H*", "covered_by": "F*, 12 in the cell, or 10.7 a nm²", "face": "Mo(110)", "about": "Part of a network of reactions for the thermal atomic layer deposition of Mo on itself. The slab was cut from the crystal at rev-vdW-DF2's lattice (a = 3.149 Å), and is 6.7 Å thick, with its lowest 50% of atoms held. In rev-vdW-DF2's tests of this slab with Cl, CO and an adatom, a finer k-mesh than the energies' moved an energy of adsorption by up to 0.03 eV (1.5%), a wider cell (where the site was the same) by 0.02 eV (0.8%), and more held layers by 0.02 eV (0.9%), where the percentages are of those energies' mean size. ", "method": "Plane-wave PAW DFT in our DFT code. rev-vdW-DF2 made the structures and vibrations, from starts that learned potentials proposed, and r²SCAN+rVV10, optB88-vdW and RPBE are single points on those structures. optB88-vdW is close kin to rev-vdW-DF2, so their agreement shows little. RPBE has no dispersion, so it binds large fragments too weakly, to the slab and to each other. A star marks what is adsorbed. Energies are electronic, with no zero-point energy unless they say so. PET-MAD ran with D3 dispersion. The slab is Mo64, with its lowest 32 atoms held, in a cell of 1.12 nm² by 25 Å, with a dipole correction. Its k-mesh is 2×2 shifted for structures and 3×3 for energies, which are extrapolated from a Gaussian smearing of 0.2 eV. Each energy had a search for lower electronic states. rev-vdW-DF2's also tested for a magnet, and the other methods have spin only where it found one. In a bond or a structure the slab's atoms are marked (s) and the layer's (l), and z is from the slab's highest atom under the layer alone. Atoms count as bonded within 1.22 times the sum of their covalent radii plus 0.1 Å, and hollows of different stacking aren't told apart. Wavenumbers are with the slab held still, so by the reduced mass the stretch of a bond to one of its atoms is too low, by up to about half where that atom is much the lighter. The layer is held still too, so the stretch of a heavy atom's bond to one of its light atoms can be several times too low. The layer's copies are spectators, and whatever the equation names is added to them. Every structure has that same count, which stay whole on the slab but are arranged anew, and its energy is taken against the layer alone, as its own search arranged it, which needn't be the lowest way. What is added can squeeze the spectators into the rest of a small cell, which can cost more than on a wide face at this coverage. Only a metal atom that is added, bare or in a complex, may bond to spectators, and not if one of its ligands is their like. Any other bond to one counts as another species, and so as another step. Whether such a layer would form, or last at a process's temperature, isn't tested here. Each reactant and product is at its lowest found, in a cell of its own with the whole layer. But Si2H6* was sought by landing the free molecule, so a lower form may lie behind a barrier. A path may pass through such a form, and the values still count from the given one.", "the_layer_alone_in_rev-vdW-DF2": {"copies_by_their_bonds": {"F to 3 Mo": 8, "F to 2 Mo": 4}}, "search": "The learned potential PET-MAD began 18 scans and 40 guesses with the bonds half made, tried tops in 48 further arrangements of the spectators, and refined the lowest. DFT tried 2 of its lowest paths, and a lower one may exist. Moves between sites, of the spectators too, are taken to be faster than the step.", "known_errors": ["Against 15 barriers of small molecules on Ru, Rh, Ir and NiAl, derived from measurements (three are those of functionals that match molecular beams, one of them RPBE), the mean absolute error was 0.41 eV (46% of the mean size) in rev-vdW-DF2, 0.50 (55%) in r²SCAN+rVV10, 0.35 (39%) in optB88-vdW and 0.16 (18%) in RPBE. On average rev-vdW-DF2 put the 7 from the gas 0.56 eV (77%) too low, the 5 splittings on the surface 0.29 eV (31%) too low and the 3 recombinations 0.28 eV (22%) too high. In rev-vdW-DF2, 29 differences between them of over 0.2 eV (0.87 on average) were 58% off, and 86% had the right sign. So rev-vdW-DF2 missed our pass mark (0.2 eV and 25%, with differences under 50% off and 85% right in sign). RPBE met it. Trends between faces are barely tested. No measured case had a halogen, a precursor or a large ligand, or was on Mo or a silicide.", "That check is of clean faces. Among spectators only two values were checked, water's binding among O on Ru and CO's barrier to burning among O on Rh (with 0.44 of a layer, against the measured 0.5), and the mean absolute error was 0.18 eV (20% of the mean size) in rev-vdW-DF2, 0.33 (37%) in r²SCAN+rVV10, 0.18 (21%) in optB88-vdW and 0.27 (30%) in RPBE. These are too few for a pass.", "A lower arrangement may exist. A fragment that is no step's reactant has seldom had such a start.", "Of 161 random states and tops on covered faces, a search twice as long from another seed found one lower by over 0.1 eV for 29 (18%), by 1.12 eV at most, and only a higher one for 25. It found one for 1 of the 2 that had none.", "In 14 random cases with no spin in the narrower cells, VASP's r²SCAN+rVV10 gave the saddles' heights over their two ends within 0.008 eV of this program's on average (1.0% of their mean size), and 0.04 eV at worst."], "outcome": "The top is a saddle that was converged on DFT's forces, with a negative curvature along its mode. DFT relaxations from its two sides gave the structures before and after it. Those could stop at 0.05 eV/Å, so either may be a shelf and no true minimum.", "top_above_the_reactants_eV": {"covered": {"rev-vdW-DF2": 0.07, "r²SCAN+rVV10": 0.03, "optB88-vdW": 0.1, "RPBE": 0.15, "range": "0.12 eV, of values near zero (0.07 eV without RPBE)"}}, "top_above_the_free_molecule_eV": {"covered": {"rev-vdW-DF2": -0.54, "r²SCAN+rVV10": -0.68, "optB88-vdW": -0.58, "RPBE": 0.39, "range": "1.07 eV, 195% of their mean size (0.14 eV without RPBE)", "signs": "differ, but only by RPBE's"}}, "top_above_the_products_eV": {"covered": {"rev-vdW-DF2": 2.09, "r²SCAN+rVV10": 2.13, "optB88-vdW": 1.84, "RPBE": 2.32, "range": "0.48 eV, 23% of their mean size (0.29 eV without RPBE)"}}, "reaction_energy_eV": {"covered": {"rev-vdW-DF2": -2.02, "r²SCAN+rVV10": -2.1, "optB88-vdW": -1.74, "RPBE": -2.17, "range": "0.43 eV, 21% of their mean size (0.36 eV without RPBE)", "signs": "agree"}}, "rates": {"about": "By transition-state theory, at kT/h over the highest in free energy of the top and the two sides, with no tunnelling, diffusion or count of equivalent paths. Where two fragments meet, a constant is per site, and is to be multiplied by both coverages. The adsorbate's atoms vibrate harmonically on a rigid slab, with imaginary modes and those under 50 cm⁻¹ raised to that, which understates the entropy of what is loosely bound. They leave out the layer's own vibrations and the entropy of its arrangements.", "°C": [200, 300, 400], "forward": {"rev-vdW-DF2_zero_point_change_to_the_top_eV": -0.01, "rev-vdW-DF2_prefactor_over_the_top_at_300_°C_per_s": "1.3e+12", "log10_rate_constant_per_s": {"rev-vdW-DF2": [11.4, 11.6, 11.6], "r²SCAN+rVV10": [11.8, 11.9, 11.9], "optB88-vdW": [11.1, 11.3, 11.4], "RPBE": [10.6, 10.8, 11.0], "range": [1.2, 1.1, 0.9], "range_without_RPBE": [0.7, 0.6, 0.5]}}, "backward": {"rev-vdW-DF2_zero_point_change_to_the_top_eV": 0.06, "rev-vdW-DF2_prefactor_over_the_top_at_300_°C_per_s": "4.7e+12", "log10_rate_constant_per_s": {"rev-vdW-DF2": [-10.2, -6.2, -3.4], "r²SCAN+rVV10": [-10.7, -6.6, -3.7], "optB88-vdW": [-7.6, -4.0, -1.5], "RPBE": [-12.7, -8.3, -5.1], "range": [5.1, 4.3, 3.6], "range_without_RPBE": [3.1, 2.6, 2.2]}}, "from_the_gas": {"about": "Of an ideal gas that is trapped at every collision, and then either leaves or takes this step, on 15 sites a nm². It assumes a free way to where the path begins, which may be a ready hole in the layer, so the real chance may be orders of magnitude lower.", "collisions_per_site_and_s_at_10_Pa": [10000.0, 9300.0, 8600.0], "log10_chance_per_collision_if_the_way_in_is_free": {"rev-vdW-DF2": [0.0, -0.1, -0.3], "r²SCAN+rVV10": [0.0, 0.0, 0.0], "optB88-vdW": [0.0, 0.0, -0.2], "RPBE": [-8.5, -7.6, -7.0], "range": [8.5, 7.6, 7.0], "range_without_RPBE": [0.0, 0.1, 0.3]}}}, "in_rev-vdW-DF2": {"apart": {"Si2H6*": "Si to 1 Mo; H to 1 Mo", "H*": "H to 3 Mo", "SiH3SiH2*": "Si to 3 Mo; H to 1 Mo (×2)"}, "along_the_path": {"before": {"eV_against_the_top_on_the_structures_mesh": -0.03, "parting_Si5–H6_Å": 1.59, "bonded": "H to 1 Mo"}, "top": {"eV_against_the_top_on_the_structures_mesh": 0.0, "parting_Si5–H6_Å": 1.71, "bonded": "Si to 1 Mo; H to 2 Mo"}, "after": {"eV_against_the_top_on_the_structures_mesh": -0.92, "parting_Si5–H6_Å": 2.86, "bonded": "Si to 3 Mo; H to 3 Mo; H to 1 Mo"}}, "at_the_top": {"bonds_to_the_slab_Å": {"Si5–Mo(s)": [2.91], "H6–Mo(s)": [1.83, 2.17]}, "own_bonds_Å": {"Si1–H2": 1.49, "Si1–H3": 1.49, "Si1–H4": 1.5, "Si1–Si5": 2.35, "Si5–H6": 1.71, "Si5–H7": 1.49, "Si5–H8": 1.49}, "bader_charge_e": -0.02, "bader_charges_e": {"Si1": 2.09, "H2": -0.62, "H3": -0.62, "H4": -0.63, "Si5": 1.55, "H6": -0.57, "H7": -0.6, "H8": -0.61}, "work_function_eV": {"the_layer_alone": 5.59, "with_it": 5.18}, "wavenumbers_cm-1": "66i 55 72 106 122 190 339 391 415 467 564 711 735 818 884 908 912 917 1590 2131 2146 2162 2186 2204", "to_the_nearest_spectators_Å": ["H2–F(l) 2.68", "Si5–F(l) 2.97", "Si1–F(l) 3.32"], "structure_Å": "Si1 0.00 0.00 3.88; H2 -0.78 -1.19 3.43; H3 -0.73 1.26 3.60; H4 0.29 -0.11 5.34; Si5 2.13 -0.06 2.89; H6 2.86 -0.23 1.36; H7 2.71 -1.39 3.24; H8 3.03 1.00 3.42; Mo(s) 1.93 0.74 0.10; Mo(s) 2.81 -1.74 -0.19; F(l) -1.50 -2.66 1.31; F(l) 2.31 2.52 1.43; F(l) -2.22 0.01 1.41"}}, "notes": ["In RPBE the reactant lies above the free molecule at this structure, so barriers and rates from that state mean little there."], "doubts": ["The barrier to getting through the layer from the gas has no estimate here, and may be what limits this step.", "Some of these results are doubtful; see the notes after them."], "notes_on_the_results": {"doubts": ["In rev-vdW-DF2 2 of 6 starts of Si2H6* didn't stay as they were. The lowest of those became SiH3SiH2* + H*, 0.86 eV below the given state, which may be short-lived.", "On PET-MAD 36 of 56 starts of Si2H6* broke up, so it may split where it reaches the slab, as most of those starts put it in a ready hole in the layer. Its state is only the lowest that stayed whole."]}, "run_times": ["a search for a fragment's layers with the learned potential PET-MAD (90 atoms): 5,253 s on 16 vCPUs (AMD EPYC).", "anneals by molecular dynamics, and relaxations with a learned potential, and not DFT (76 atoms): 202 s on one shared H100.", "relaxations with a learned potential, and not DFT (76 atoms): 2 s on one shared H100.", "rev-vdW-DF2 relaxation of a slab in our DFT code, 5 runs (76 atoms): 44 to 76 s each on 16 vCPUs (AMD EPYC).", "rev-vdW-DF2 single point on a slab in our DFT code, with a search for lower electronic states, 4 runs (76 to 84 atoms): 30 to 388 s each on 16 vCPUs (AMD EPYC).", "a search for a fragment's poses with the learned potential PET-MAD (72 atoms): 119 s on 16 vCPUs (AMD EPYC).", "a search for a fragment's poses among spectators with the learned potential PET-MAD (84 atoms): 367 s on 16 vCPUs (AMD EPYC).", "a search for a step's saddles with the learned potential PET-MAD (84 atoms): 1,418 s on 16 vCPUs (AMD EPYC).", "rev-vdW-DF2 search for a saddle and its ends in our DFT code, with the learned potential PET-MAD choosing the steps (84 atoms): 3,770 s on 16 vCPUs (AMD EPYC).", "r²SCAN+rVV10 single point on a slab in our DFT code, with a search for lower electronic states, 2 runs (76 to 84 atoms): 131 to 729 s each on 16 vCPUs (AMD EPYC, Intel Xeon).", "optB88-vdW single point on a slab in our DFT code, with a search for lower electronic states, 2 runs (76 to 84 atoms): 52 to 88 s each on 16 vCPUs (AMD EPYC, Intel Xeon).", "RPBE single point on a slab in our DFT code, with a search for lower electronic states, 2 runs (76 to 84 atoms): 64 to 131 s each on 16 vCPUs (AMD EPYC, Intel Xeon).", "rev-vdW-DF2 force constants of an adsorbate by finite differences in our DFT code, 2 runs (84 atoms): 699 to 720 s each on 16 vCPUs (Intel Xeon)."]}